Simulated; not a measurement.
{"formula": "RbPb2PuO6", "space_group": "R3", "property": "effective masses", "method": {"name": "r²SCAN without spin–orbit coupling or phonons, as the bare bands' conductivity masses, averaged over each edge's carriers at 300 K", "program": "The DFT code and BoltzTraP2 26.3.1", "known_error": "We have no test on magnets or on bands as narrow as its electrons', whose masses depend strongly on the functional, and whose real carriers often hop as small polarons."}, "notes": ["A carrier's mass is the harmonic mean over directions.", "The distance to the next band is the least at one k-point, among the states within 0.1 eV of the edge.", "The masses are averaged over magnetic domains.", "The moments are held in their order, which a real crystal may have lost at 300 K. Another order, even of nearly the same energy, can halve or double a heavy mass.", "In reality an actinide's 5f bands are much changed by spin–orbit coupling and by correlation, which are left out, so the figures for any edge that is made of them are only a rough guide.", "The remaining notes are on the crystal's structure and ground state.", "A partly filled 5f shell has several states in r²SCAN, and a calculation can end in one that is up to 0.1 eV per atom above the lowest, with another gap and another ranking of the magnetic orders.", "r²SCAN puts the filled 5f levels of plutonium too high and the empty ones too low, so the real gap may be much wider than r²SCAN's, as it was by 1.5 to 2 eV in our tests of three dioxides.", "With spin–orbit coupling a gap in r²SCAN is usually too narrow, so it needn't be nearer the real one than the gap without.", "r²SCAN can choose the wrong magnetic order, or give one to a crystal that really has none."], "caution": "The crystal's structure or ground state is in some doubt; see the notes after the results.", "structure": {"cell": {"a": 6.201, "c": 16.55}, "sites": [["Rb", "3a", 0, 0, 0], ["Pb", "3a", 0, 0, 0.2131], ["Pb", "3a", 0, 0, 0.7387], ["Pu", "3a", 0, 0, 0.5288], ["O", "9b", 0.0076, 0.2802, 0.4636], ["O", "9b", 0.0982, 0.704, 0.27]], "relaxed_in": "r²SCAN", "starting_structure": "a calculated one from the Alexandria database"}, "values": {"electron_mass_mₑ": 30, "electron_masses_by_direction_mₑ": {"in the ab plane": 31, "along c": 27}, "electron_density_of_states_mass_mₑ": 23, "effective_density_of_conduction_states_at_300_K_per_cm3": 2.7e+21, "distance_to_the_next_conduction_band_of_its_spin_eV": 0.01, "hole_mass_mₑ": 2.3, "hole_masses_by_direction_mₑ": {"in the ab plane": 4.0, "along c": 1.2}, "hole_density_of_states_mass_mₑ": 2.6, "effective_density_of_valence_states_at_300_K_per_cm3": 1.1e+20, "distance_to_the_next_valence_band_of_its_spin_eV": 0.07}, "ground_state": {"method": "r²SCAN", "program": "dft", "energy_above_hull_meV_per_atom": 123, "magnetic_order": "antiferromagnetic"}, "notes_on_the_results": {"notes": ["The magnetic cell is twice as large as the crystal's primitive cell. That folds the bands, so the next band can be the same one, brought from another wavevector.", "The remaining notes are on the crystal's structure and ground state.", "The ground state's moments on plutonium are the spins alone, without the orbital moments that spin–orbit coupling brings. The real moments on plutonium, and their order, may be quite different, or they may vanish."]}, "run_times": {"this_property": ["r²SCAN single point with band energies, 6 runs (20 atoms, 108 k-points, spin-polarised): from 2.9 min (bands at 1 k-point) to 8.0 min (bands at 320 k-points) on 16 vCPUs (Intel Xeon), summing to 34 min.", "BoltzTraP2, band interpolation and Boltzmann transport (20 atoms, 18 bands, 613 irreducible k-points): 10 s on 4 vCPUs (AMD EPYC).", "Together these used 9.0 vCPU-hours."]}}